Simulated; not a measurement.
{"formula": "Ba2CaFeO6", "space_group": "Fm-3m", "property": "magnetic moments under pressure", "method": {"name": "r²SCAN+U (U = 2.5 eV on Fe), from cells of slightly less and more volume with the shape and atoms relaxed, at 0 K", "program": "dft", "known_error": "In our tests of r²SCAN on three strongly magnetic metals, the net moment's fall with pressure was within 12% of the measured one in two of them, but three times too small in YFe₂, and in 29 crystals whose d ln m/d ln V was 1 or more, another meta-GGA found no magnetic order in half, and typically differed by a factor of two in the rest."}, "notes": ["The remaining notes are on the crystal's structure and ground state.", "r²SCAN+U can choose the wrong magnetic order, or give one to a crystal that really has none."], "caution": "The crystal's structure or ground state is in some doubt; see the notes after the results.", "values": {"log_moment_slope_with_log_volume": 0.26, "hydrostatic_bulk_modulus_GPa": 118}, "structure": {"cell": {"a": 8.237}, "sites": [["Ba", "8c", 0.25, 0.25, 0.25], ["Ca", "4a", 0, 0, 0], ["Fe", "4b", 0.5, 0.5, 0.5], ["O", "24e", 0.2753, 0, 0]], "relaxed_in": "r²SCAN+U (U = 2.5 eV on Fe)", "starting_structure": "a calculated one from the Open Quantum Materials Database"}, "ground_state": {"method": "r²SCAN+U", "program": "dft", "energy_above_hull_meV_per_atom": 76, "magnetic_order": "ferromagnetic"}, "notes_on_the_results": {"notes": ["With 2% less and more volume (steps of 0.02 in ln V), and the shape and atoms relaxed, in the same magnetic order, the pressure changes by +2.47 and −2.25 GPa, which is a bulk modulus of 118 GPa.", "The integral of the spin density's size, which is 0.44 μB per atom, changes by −0.51% when squeezed and by +0.54% when stretched, so d ln m/d ln V is 0.26. The net moment doesn't change.", "The remaining notes are on the crystal's structure and ground state.", "The Fe ions lie on a symmetry axis and, by a rough count from the net moment, may have their d level partly filled. Uniform strains that split it led to no clearly lower state, but no run started from a Jahn–Teller distortion that alternates from ion to ion. So r²SCAN+U could have missed a gap that needs such a distortion, or an order of the orbitals or charges.", "The crystal comes out as a metal with its U, which suits insulators: a U favours moments, and an order of charges or orbitals that would open a gap can be missed."]}, "run_times": {"this_property": ["r²SCAN+U relaxation in a fixed cell, 3 runs (10 atoms, 9×9×9 k-mesh, spin-polarised): from 9 s (1 step) to 14 s (3 steps) on 16 vCPUs (AMD EPYC), summing to 36 s."]}}